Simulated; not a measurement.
{"material": "anatase TiO₂ with 1 Ta for Ti and 1 N for O in 8 formula units, in the lowest arrangement found, stress-free", "wanted": "its permittivity, soft modes and gap, as a capacitor's dielectric", "series": ["anatase TiO₂ with 1 M for Ti and 1 N for O in 8 formula units, in the lowest arrangement found, stress-free: M changes", "anatase TiO₂ with n times 1 Ta for Ti and 1 N for O, in the lowest arrangement found, stress-free: the share changes"], "method": "Plane-wave PAW DFT in VASP 6.6.1 (a patched build, r10), at 0 K and without spin, in a neutral periodic cell, Ti₇TaO₁₅N. It has a cutoff of 600 eV, mostly the GW potentials, a correction for Pulay stress, and 8 k-points, moved a quarter of a step off Γ. The learned potential PET-MAD relaxed all 5 distinct arrangements of the added and missing atoms. It then searched for distortions from 184 shaken starts, and PBEsol relaxed its lowest 6 minima and went on from the lowest. The arrangements had two searches, of which the second and longer favoured symmetric ones, and replaced the first only if PBEsol put it 3 meV per formula unit lower. Each functional relaxed the atoms and the lattice itself, and went on downhill wherever a vibration at Γ was unstable, alone or with a strain, whose stiffness was taken from the learned potential. So only distortions with this cell's period were tried. Force constants are by central differences: along all 69 directions in PBEsol, and along the soft and polar ones (17 in r²SCAN+rVV10 and 18 in the LDA) in the others, with PBEsol's between the rest. Optical permittivities and Born charges are by perturbation theory, which VASP doesn't have for meta-GGAs. So each permittivity that is labelled r²SCAN+rVV10 has that functional's structure and forces, but PBEsol's optical part and Born charges on that structure. For fields of 1 MV/cm, the atoms are relaxed at fixed strain under the field's forces on their zero-field Born charges, with the symmetry that the field leaves. Gaps are on a finer mesh through Γ. A hybrid's is for the r²SCAN+rVV10 structure, as PBEsol's gap there plus the hybrid's change from it on a coarse mesh. The dielectric-dependent hybrid is PBE0 with its share of exact exchange set to 1 over PBEsol's mean optical permittivity there.", "definitions": "Permittivities are relative and at fixed strain, for one domain with classical ions at 0 K, and have no part from moving walls, hopping defects or carriers. a, b and c are the conventional axes of the ideal anatase structure, as this cell deforms them. Where it shears them, values along a, b and c are along the three perpendicular directions that lie nearest to them. A mean is a third of the trace. A numerical range is for every force constant being 0.1 eV/Å² stiffer or softer, and a permittivity is given as over a value where a direction that carries a dipole is too flat to resolve. The permittivity between two fields is the change in electric displacement over the change in field, each applied to the relaxed cell. An axis's soft mode is the lowest transverse vibration that gives at least a tenth of the ions' permittivity along it, or else the one that gives most. Where several give about a tenth, a slight change in the forces can change which that is. A negative frequency is an imaginary one. A polar distortion is one that allows a polarisation which the ions on their ideal sites wouldn't, and may be only a dopant's off-centring. Shifts are from the nearest ideal sites, less the anions' mean shift. Their polarisation has no part from the electrons, and includes that of the atoms that move around a dopant or vacancy, which isn't ferroelectricity. Space groups hold within 0.012 Å, and coordinations are Hoppe's effective ones. A cell's framework is the bonds of the cations on Ti's sites, up to 1.3 times each one's mean length. The cell counts as its phase while it keeps most of the ideal framework's bonds, gains few others, and keeps roughly its shape, so it may be tilted, distorted, or rebuilt around a dopant.", "known_errors": ["Against measurements, where the first method is judged by marks that were set beforehand. In these checks alone, a cell with any polar distortion counts as having a 1/ε of 0, since none of the measured crystals is ferroelectric.", "1/ε of rutile, anatase, SnO₂ and GeO₂ at room temperature, in r²SCAN+rVV10, PBEsol and the LDA: 7 values are off by a mean 27%, 31% and 21%, or with signs −23%, −31% and −19% (mark 20%). That misses.", "1/ε of rutile, titanates and BaZrO₃ under 50 K, in r²SCAN+rVV10, PBEsol and the LDA: 6 values are off by a mean 32%, 49% and 31%, or with signs −27%, −49% and −2.7% (mark 20%). That misses.", "1/ε between undoped oxides or their axes, in r²SCAN+rVV10, PBEsol and the LDA: 20 changes are off by 23%, 24% and 26% of their mean size (mark 50%); the sign is right in 20, 20 and 20 of 20 (mark 80%). That passes. Scored again afterwards, with each polar cell's own permittivity: 20 changes are off by 24%, 26% and 26% of their mean size; the sign is right in 20, 19 and 20 of 20.", "1/ε with doping or alloying, in rutile, perovskites and MgO, where Al in rutile has only a sign, in r²SCAN+rVV10, PBEsol and the LDA: 7 changes are off by 132%, 122% and 136% of their mean size (mark 50%); the sign is right in 8, 5 and 7 of 10 (mark 80%). That misses. Scored again afterwards, with each polar cell's own permittivity: 7 changes are off by 62%, 72% and 63% of their mean size; the sign is right in 8, 6 and 7 of 10.", "SrTiO₃'s permittivity between ±1 MV/cm at room temperature, from a fit that is probably extrapolated, and which of two directions in rutile a field lowers more, in r²SCAN+rVV10, PBEsol and the LDA: 1 value is off by 39%, 54% and 17%, or with signs 39%, 54% and 17% (mark 30%); the sign is right in 1, 1 and 1 of 1 (mark 100%). That misses.", "Undoped oxides' soft modes at room temperature, in r²SCAN+rVV10, PBEsol and the LDA: 11 values are off by a mean 17%, 27% and 15%, or with signs −14%, −27% and −9% (mark 15%). That misses.", "Undoped oxides' lattice constants at room temperature, in r²SCAN+rVV10, PBEsol and the LDA: 12 values are off by a mean 0.2%, 0.3% and 1.2%, or with signs −0.2%, −0.3% and −1.2% (mark 0.5%). That passes.", "Undoped oxides' optical permittivity, which for the first method is PBEsol's on its structure, in r²SCAN+rVV10, PBEsol and the LDA: 7 values are off by a mean 15%, 16% and 15%, or with signs 15%, 16% and 15% (mark 10%). That misses.", "Undoped oxides' gaps, mostly optical ones, in HSE06, the dielectric-dependent hybrid, r²SCAN+rVV10, PBEsol and the LDA: 18 values are off by a mean 8%, 6%, 29%, 42% and 40%, or with signs −2.6%, 3.0%, −29%, −42% and −40% (mark 10%); 11 changes are off by 38%, 20%, 38%, 48% and 43% of their mean size (mark 50%); the sign is right in 10, 11, 10, 9 and 10 of 11 (mark 80%). That passes.", "A ferroelectric cell's permittivity is that of one frozen domain. So a dopant or strain that makes it more polar can lower it here, and yet raise it at room temperature, by bringing the Curie point nearer. No such permittivity has a check against measurements.", "A finer k-mesh moved a soft mode's force constant by up to 0.1 eV/Å² in rutile, anatase and SrTiO₃, which is about 3% of a permittivity of 100, and 30% of one of 1,000. Equivalent axes can differ by as much. Four cases were repeated whole on finer meshes, which moved their gaps by under 1%.", "In the first 63 repeats in Quantum ESPRESSO, with other potentials, PBEsol's 1/ε differed by a median 3%. Soft crystals differed more: KTaO₃'s permittivity was about 330 here and 2,500 there, and BaO's 109 and 75.", "A doped cell is one arrangement, and not an average over them. So the arrangement, and the cell's shape, can decide the sign of a change, and of a trend with the share.", "The learned potential slightly favours polar forms. Of the first 135 cells that were searched again from another seed, two ended lower, by 1 and 4 meV per formula unit. "], "static_permittivity_along_a_b_c": {"r²SCAN+rVV10": [66.3, 55.5, 26.6], "PBEsol": [75.2, 62.1, 28.1], "LDA": [59.5, 50.3, 26.3]}, "mean_static_permittivity": {"r²SCAN+rVV10": 49.5, "PBEsol": 55.2, "LDA": 45.4}, "optical_permittivity_along_a_b_c": {"PBEsol on the r²SCAN+rVV10 structure": [7.34, 6.72, 6.36], "PBEsol": [7.32, 6.71, 6.36], "LDA": [7.4, 6.75, 6.38]}, "along a (the most polarisable axis in PBEsol)": {"static_permittivity's_numerical_range": {"r²SCAN+rVV10": [65.0, 67.7], "PBEsol": [73.4, 77.3], "LDA": [58.5, 60.5]}, "permittivity_between_fields_of_±1_MV_per_cm": {"r²SCAN+rVV10": 64.9, "PBEsol": 72.7, "LDA": 59.1}, "polarisation_gained_in_each_field_uC_per_cm2": {"r²SCAN+rVV10": [5.7, 5.62], "PBEsol": [6.37, 6.32], "LDA": [5.15, 5.14]}, "energy_stored_in_each_field_J_per_cm3": {"r²SCAN+rVV10": [2.82, 2.75], "PBEsol": [3.12, 3.1], "LDA": [2.56, 2.55]}}, "soft_mode_along_a_b_c_per_cm": {"r²SCAN+rVV10": [238, 249, 325], "PBEsol": [117, 236, 312], "LDA": [238, 247, 328]}, "its_share_of_the_ions'_permittivity": {"r²SCAN+rVV10": [0.53, 0.59, 0.45], "PBEsol": [0.11, 0.57, 0.52], "LDA": [0.54, 0.58, 0.43]}, "the_cell's_lowest_and_highest_optical_vibration_per_cm": {"PBEsol": [57, 921]}, "gap_eV": {"r²SCAN+rVV10": 1.83, "PBEsol": 1.5, "LDA": 1.46, "HSE06": 2.76, "dielectric-dependent hybrid": 2.67}, "dielectric-dependent_hybrid's_share_of_exact_exchange": 0.147, "space_group": {"r²SCAN+rVV10": "Cm, whose arrangement is itself polar", "PBEsol": "Cm, whose arrangement is itself polar", "LDA": "Cm, whose arrangement is itself polar"}, "a_b_c_A": {"r²SCAN+rVV10": [3.815, 3.779, 9.612], "PBEsol": [3.812, 3.774, 9.631], "LDA": [3.783, 3.747, 9.546]}, "angles_deg": {"r²SCAN+rVV10": [90.0, 90.0, 90.0], "PBEsol": [90.0, 90.0, 90.0], "LDA": [90.0, 90.0, 90.0]}, "volume_per_formula_unit_A3": {"r²SCAN+rVV10": 34.64, "PBEsol": 34.64, "LDA": 33.84}, "mean_polar_shift_of_Ti_along_a_b_c_A": {"r²SCAN+rVV10": [-0.006, 0.0, -0.026], "PBEsol": [-0.005, 0.0, -0.026], "LDA": [-0.005, 0.0, -0.024]}, "polarisation_of_the_ions'_shifts_by_formal_charges_uC_per_cm2": {"r²SCAN+rVV10": 4.0, "PBEsol": 4.1, "LDA": 3.8}, "what_explains_them_in_r²SCAN+rVV10": {"by_element": {"Ti": {"mean_bond_A": 1.951, "shortest_bond_A": 1.884, "coordination": 5.9, "largest_shift_A": 0.08, "mean_PBEsol_born_charge_along_a_b_c_e": [6.55, 6.41, 5.71]}, "Ta": {"mean_bond_A": 1.984, "shortest_bond_A": 1.948, "coordination": 5.9, "largest_shift_A": 0.03, "mean_PBEsol_born_charge_along_a_b_c_e": [8.46, 6.95, 6.36]}, "O": {"largest_shift_A": 0.05, "mean_PBEsol_born_charge_along_a_b_c_e": [-3.15, -3.38, -2.86]}, "N": {"largest_shift_A": 0.03, "mean_PBEsol_born_charge_along_a_b_c_e": [-7.05, -1.11, -3.43]}}, "framework's_bonds": {"ideal": 48, "lost": 0, "new": 0}, "valence_edge": {"over_the_mean_potential_at_the_oxygen_cores_eV": 123.04, "elements'_shares": {"N": 0.45, "O": 0.45, "Ti": 0.08}}, "conduction_edge": {"over_the_mean_potential_at_the_oxygen_cores_eV": 124.87, "elements'_shares": {"Ti": 0.95}}}, "changes": {"from": "anatase TiO₂, stress-free", "1000 over the mean static permittivity": {"r²SCAN+rVV10": -0.8, "PBEsol": -1.2, "LDA": -0.4, "methods_agree_on_the_sign": "too close to tell"}, "the permittivity between fields of ±1 MV/cm along the most polarisable axis": {"r²SCAN+rVV10": 7.6, "PBEsol": 10.1, "LDA": 6.0, "methods_agree_on_the_sign": "yes"}, "the gap, in eV": {"r²SCAN+rVV10": -0.72, "PBEsol": -0.64, "LDA": -0.65, "HSE06": -0.93, "dielectric-dependent hybrid": -0.83, "methods_agree_on_the_sign": "yes"}}, "r²SCAN+rVV10_structure": {"cell_A": [[3.815, 3.779, 0.0], [3.815, -3.779, 0.0], [0.0, 0.0, -9.612]], "fractional_positions": {"Ti": "0.9979 0.4979 0.4950; 0.5054 0.0054 0.5042; 0.2522 0.2464 0.2507; 0.9956 0.0032 0.0074; 0.7445 0.2445 0.7480; 0.7464 0.7522 0.2507; 0.5032 0.4956 0.0074", "Ta": "0.2541 0.7541 0.7485", "O": "0.9995 0.4995 0.2901; 0.9991 0.4991 0.7020; 0.9985 0.0020 0.7964; 0.4988 0.9988 0.2870; 0.2513 0.2475 0.0436; 0.2515 0.2503 0.4549; 0.9982 0.0006 0.2086; 0.2479 0.7479 0.5377; 0.2465 0.7465 0.9607; 0.5020 0.4985 0.7964; 0.7533 0.2533 0.5377; 0.7475 0.7513 0.0436; 0.7503 0.7515 0.4549; 0.7520 0.2520 0.9605; 0.5006 0.4982 0.2086", "N": "0.5035 0.0035 0.7053"}}, "run_times": ["a search with the learned potential PET-MAD (24 atoms): 82 s on 16 vCPUs (AMD EPYC).", "a search with the learned potential PET-MAD (24 atoms): 135 s on 32 vCPUs (AMD EPYC).", "PBEsol relaxation in VASP, 7 runs (24 atoms): 172 to 294 s each on 16 vCPUs (AMD EPYC, Intel Xeon).", "PBEsol forces on displaced atoms in VASP, 4 runs (24 atoms): 980 to 1,206 s each on 16 vCPUs (AMD EPYC).", "r²SCAN+rVV10 relaxation in VASP (24 atoms): 1,440 s on 16 vCPUs (AMD EPYC).", "PBEsol permittivity and Born charges by perturbation theory in VASP, 2 runs (24 atoms): 777 to 787 s each on 16 vCPUs (AMD EPYC).", "r²SCAN+rVV10 forces on displaced atoms in VASP, 4 runs (24 atoms): 443 to 894 s each on 16 vCPUs (AMD EPYC, Intel Xeon).", "r²SCAN+rVV10 relaxation under constant forces in VASP, 2 runs (24 atoms): 813 to 983 s each on 16 vCPUs (AMD EPYC).", "r²SCAN+rVV10 levels on a fine mesh in VASP (24 atoms): 731 s on 16 vCPUs (AMD EPYC).", "PBEsol relaxation under constant forces in VASP, 2 runs (24 atoms): 175 to 200 s each on 16 vCPUs (AMD EPYC, Intel Xeon).", "PBEsol levels on a fine mesh in VASP, 2 runs (24 atoms): 392 to 430 s each on 16 vCPUs (AMD EPYC).", "LDA relaxation in VASP (24 atoms): 237 s on 16 vCPUs (AMD EPYC).", "LDA forces on displaced atoms in VASP, 2 runs (24 atoms): 163 to 1,025 s each on 16 vCPUs (AMD EPYC).", "LDA permittivity and Born charges by perturbation theory in VASP (24 atoms): 1,378 s on 16 vCPUs (AMD EPYC).", "LDA relaxation under constant forces in VASP, 2 runs (24 atoms): 180 to 188 s each on 16 vCPUs (AMD EPYC).", "LDA levels on a fine mesh in VASP (24 atoms): 399 s on 16 vCPUs (AMD EPYC).", "HSE06 single point in VASP (24 atoms): 935 s on 32 vCPUs (AMD EPYC).", "dielectric-dependent hybrid single point in VASP (24 atoms): 938 s on 32 vCPUs (Intel Xeon)."]}